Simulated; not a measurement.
{"formula": "GaP2O6F", "space_group": "C2/c", "property": "relaxed structure and formation energy", "method": {"name": "r²SCAN", "program": "dft", "known_error": "On oxides and halides in our tests, it missed measured formation enthalpies by 0.07 eV per atom and volumes by 1% on average. Its competing phases and elements may have used one too. Put on one zero, their energies agreed within 0.13 meV per atom in nine of ten, but about one magnetic run in fifty ended in another state."}, "notes": ["A learned potential took the relaxation's first steps, and DFT finished it. No distortion of lower symmetry was looked for, except any that an order of spins or orbitals brings, so the crystal may be unstable against one.", "The hull is built from a list of measured and predicted phases of these elements, in the same method. Most of those were relaxed by a learned potential and then loosely by DFT, which in a few left the potential's cell as it was.", "A label such as O1 counts that element's sites, in the structure's order.", "Our list of phases has no other structure of this formula, so none was compared.", "The gap in r²SCAN is typically 20 to 30% too narrow, by our tests."], "values": {"formation_energy_eV_per_atom": -2.306, "energy_above_hull_meV_per_atom": 73, "cohesive_energy_eV_per_atom": 5.06, "band_gap_eV": 5.64, "gap_is_direct": false, "least_direct_gap_eV": 5.82, "density_g_per_cm3": 3.21, "volume_Å3_per_atom": 12.77, "magnetic_order": "none", "dimensions_of_bonding": 3, "is_polar": false, "nearest_neighbours_Å": {"P–O": 1.48, "Ga–O": 1.9, "Ga–F": 2.1}, "neighbours": {"Ga": "4 O (2 at 1.90 and 2 at 1.91 Å) and 2 F at 2.10 Å", "P": "4 O (2 at 1.48, 1 at 1.57 and 1 at 1.60 Å)", "O1": "1 P at 1.48 Å and 1 Ga at 1.90 Å (P–O–Ga 145°)", "O2": "1 P at 1.48 Å and 1 Ga at 1.91 Å (P–O–Ga 163°)", "O3": "2 P at 1.57 and 1.60 Å (126° apart)", "F": "2 Ga at 2.10 Å (178° apart)"}, "lowest_mixture_of_other_formulas": [{"formula": "Ga2P3O9F3", "space_group": "P6_3/m", "share_of_atoms": 0.567, "formation_energy_eV_per_atom": -2.45, "structure_is_by_analogy": true}, {"formula": "GaP3O9", "space_group": "Cc", "share_of_atoms": 0.433, "formation_energy_eV_per_atom": -2.287, "structure_is_from": "the Materials Project"}], "energy_above_that_mixture_meV_per_atom": 73}, "structure": {"cell": {"a": 10.956, "b": 11.875, "c": 4.208, "beta": 111.11}, "sites": [["Ga", "4e", 0, 0.2237, 0.25], ["P", "8f", 0.2322, 0.4203, 0.5541], ["O", "8f", 0.1279, 0.1073, 0.369], ["O", "8f", 0.1324, 0.3369, 0.3649], ["O", "8f", 0.2045, 0.4575, 0.8809], ["F", "4e", 0, 0.774, 0.25]], "relaxed_in": "r²SCAN", "before_relaxation": {"source": "a calculated one from the Alexandria database", "space_group": "C2/c", "cell": {"a": 11.117, "b": 12.083, "c": 4.257, "beta": 111.29}, "sites": [["Ga", "4e", 0, 0.2277, 0.25], ["P", "8f", 0.2349, 0.4203, 0.5541], ["O", "8f", 0.1274, 0.1114, 0.3714], ["O", "8f", 0.1317, 0.3409, 0.3653], ["O", "8f", 0.211, 0.4583, 0.8842], ["F", "4e", 0, 0.7703, 0.25]]}}, "notes_on_the_results": {"notes": ["Through its 4 O and 2 F, Ga shares corners with 2 Ga (Ga–F–Ga 178°) and 4 P. Through its 4 O, P shares corners with 2 Ga and 2 P (P–O–P 126°).", "The formation energy is relative to α-Ga, black P (measured enthalpies usually start from red P or else from white P, which lies higher), O₂ molecules and F₂ molecules.", "No moments survive from a start with parallel spins.", "The band gap is indirect, from the zone-boundary point k = (0, 1, 0) to Γ. The least direct gap lies at Γ. Here k is in the reciprocal axes of the conventional cell."]}, "run_times": {"relaxation_and_ground_state": ["The learned potential PET-MAD, first guess at the structure, which DFT may not use (20 atoms): 13 s on 4 vCPUs (AMD EPYC).", "r²SCAN single point (20 atoms, 36 k-points, spin-polarised): 19 s on 4 vCPUs (AMD EPYC).", "r²SCAN single point (20 atoms, 160 k-points): 10 s on 16 vCPUs (AMD EPYC).", "r²SCAN relaxation (20 atoms, 36 k-points, 6 steps): 11 s on 16 vCPUs (AMD EPYC).", "r²SCAN single point with band energies (20 atoms, 36 k-points, bands at 95 k-points): 12 s on 16 vCPUs (AMD EPYC).", "r²SCAN single point with band energies (20 atoms, 36 k-points, bands at 10 k-points): 9 s on 4 vCPUs (AMD EPYC).", "Together these used 12 vCPU-minutes."]}}